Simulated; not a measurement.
{"formula": "Zn3InGaO6", "space_group": "R3m", "property": "surface energy and band edges", "of": {"face": "(1 0 -1 4)", "terminations": ["half a plane of O, with O at 0.23 Å and Ga at 0.52 Å beneath it as cut", "half a plane of O, with O at 0.11 Å and Zn at 0.62 Å beneath it as cut"]}, "method": {"name": "r²SCAN on a slab", "program": "dft"}, "notes": ["The cut leaves half of one plane on each side, and a face that ends in a whole plane can have very different values.", "The slab's two sides differ, so its energy and stress are their means, and any pair of numbers is in the order of the terminations.", "The slab is bare and stoichiometric. A learned potential (PET-OMat) chose its cut.", "The remaining notes are on the crystal's structure and ground state.", "The gap of an oxide of Zn, Cd, In or tetravalent Sn in r²SCAN is often half the real one."], "caution": "Some of these results are doubtful; see the notes after them.", "structure": {"cell": {"a": 3.288, "c": 41.393}, "sites": [["Zn", "3a", 0, 0, 0], ["Zn", "3a", 0, 0, 0.1243], ["Zn", "3a", 0, 0, 0.5197], ["In", "3a", 0, 0, 0.2599], ["Ga", "3a", 0, 0, 0.3955], ["O", "3a", 0, 0, 0.0624], ["O", "3a", 0, 0, 0.1719], ["O", "3a", 0, 0, 0.3481], ["O", "3a", 0, 0, 0.4431], ["O", "3a", 0, 0, 0.5671], ["O", "3a", 0, 0, 0.9528]], "relaxed_in": "r²SCAN", "starting_structure": "a calculated one from the Materials Project", "slab": {"atoms": 132, "thickness_A": 16.5, "surface_cell": {"a": 6.58, "b": 14.31, "gamma": 90.0}}}, "values": {"mean_surface_energy_J_per_m2": null, "ionisation_energy_eV": null, "electron_affinity_eV": null}, "ground_state": {"method": "r²SCAN", "program": "dft", "energy_above_hull_meV_per_atom": 14, "magnetic_order": "none"}, "notes_on_the_results": {"notes": ["As cut, the slab has an electric field inside, from a polar cut or from charge that passes between its sides, and it wasn't relaxed. Another termination of this face needn't have one. Such a field tilts a slab's levels, and makes its energy depend on its thickness. So its figures are unreliable, and none is given as a value.", "The cut breaks 9.6 Zn–O (1.99 Å), 4.3 In–O (2.18 to 2.19 Å) and 3.2 Ga–O (1.90 to 1.97 Å) bonds per nm², for the two new faces together."], "on_the_method": {"known_error": "None applies, since it gives no value."}}, "run_times": {"this_property": ["The learned potential PET-OMat, first guess at the structure, which DFT may not use (11 atoms): 9 s on 4 vCPUs (AMD EPYC).", "The learned potential PET-OMat, screening and relaxations of candidate slabs, 6 runs (at most 128 atoms): from 31 s (1 face) to 4.0 min (14 faces) on 16 vCPUs, summing to 11 min.", "r²SCAN single point, 23 runs: from 14 s (44 atoms, 10 k-points, cell with vacuum) to 7.0 min (132 atoms, 36 k-points, cell with vacuum) on 16 vCPUs (AMD EPYC), summing to 41 min.", "r²SCAN single point, 7 runs: from 13 s (11 atoms, 98 k-points) to 36 s (11 atoms, 234 k-points) on 4 vCPUs (AMD EPYC), summing to 2.9 min.", "r²SCAN relaxation in a fixed cell (77 atoms, 6 k-points, cell with vacuum, 5 steps): 33 s on 16 vCPUs (AMD EPYC).", "r²SCAN single point, 2 runs: 15 s (11 atoms, 120 k-points) and 7.8 min (77 atoms, 8 k-points, cell with vacuum) on 4 vCPUs (AMD EPYC).", "r²SCAN relaxation in a fixed cell, 3 runs (cell with vacuum): from 24 s (44 atoms, 10 k-points, 5 steps) to 67 s (121 atoms, 6 k-points, 5 steps) on 16 vCPUs (AMD EPYC), summing to 2.3 min.", "r²SCAN single point with band energies, 2 runs (cell with vacuum): 88 s (66 atoms, 18 k-points, bands at 29 k-points) and 2.9 min (121 atoms, 8 k-points, bands at 22 k-points) on 16 vCPUs (AMD EPYC).", "r²SCAN single point with band energies, 2 runs (11 atoms, bands at 1 k-point): 6 s (64 k-points) and 7 s (100 k-points) on 4 vCPUs (AMD EPYC).", "HSE06 single point with band energies (11 atoms, 100 k-points, bands at 1 k-point): 73 s on 16 vCPUs (Intel Xeon).", "HSE06 single point, 2 runs (cell with vacuum): 99 s (77 atoms, 3 k-points) and 1.8 min (44 atoms, 10 k-points) on 16 vCPUs (AMD EPYC).", "Together these used 18 vCPU-hours.", "These runs were for 8 cuts of its faces together."]}}